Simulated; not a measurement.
{"material": "amorphous Si₃₄N₂₈C₂₀H₁₈ at 2.262 g/cm³", "family": "covalent amorphous films", "design": {"base": "Si", "second": "H", "second_percent": 18, "third": "N", "third_percent": 28, "fourth": "C", "fourth_percent": 20, "packing": 83}, "nominal_atomic_percent": {"C": 20.0, "H": 18.0, "N": 28.0, "Si": 34.0}, "method": "One cell of this glass, which learned potentials quenched from the melt and DFT then relaxed. One cell's values scatter about the glass's. Springs hindered gas molecules from forming while it was hot, and where there is Si they also hinder any O from bonding to C or H. The density is an input. So fast a quench leaves far more dangling bonds than a real film has, and the composition may really crystallise or unmix. VASP then calculated the cells in r²SCAN+rVV10 at one k-point, without spin. A cell counts as relaxed if no force is over 0.15 eV/Å. A learned potential proposes how the ions follow a strain or a field, and directions in which it slides are pinned. That can leave one cell's modulus a fifth too high. The moduli are Voigt's averages, an upper bound. Neighbours are counted within 0.4 Å of the sum of their covalent radii but not across four-membered rings, and their means are over the atoms other than hydrogen. The mean bond length averages each kind of bond's median, and leaves out bonds to hydrogen. The formation energy is from the elements' crystals and molecules, whose runs had their own cutoff and k-meshes, with no correction. The electrons' responses are plain r²SCAN's. The spectrum is of independent electrons on a finer mesh, with the empty bands raised by HSE06's shift. The index is at 633 nm, from ε∞ in a finite field, with that spectrum's dispersion. A defect's absorption can pull a cell's index below √ε∞.", "check_against_measurements": {"summary": "Against measurements on deposited films, at their measured densities, this method's mean error, and its root-mean-square error in a change, were: Young's modulus 15% high and 31% (9 cases, and 4 with no value); index 31% high and 76% (10 cases, and 7 with no value); dielectric constant κ 4% low and 23% (13 cases, and 1 with no value). Over amorphous materials of all sorts, they were 1% high and 2% for 50 bond lengths, and 1% high and 13% for 53 coordination numbers. The index did no better than predicting no change. No formation energy or thermal conductivity was compared.", "properties": {"Young's modulus": {"bar": "missed, with an error in a change of 31%, against a bar of 22% and 143% for predicting no change", "least_change_taken_as_resolved": "37%"}, "dielectric constant κ": {"bar": "missed, with an error in a change of 23%, against a bar of 15% and 40% for predicting no change", "least_change_taken_as_resolved": "27%"}, "mean bond length": {"bar": "missed, with an error in a change of 2.7% among films, against a bar of 2% and 22% for predicting no change", "least_change_taken_as_resolved": "4%"}, "mean coordination number": {"bar": "missed, with an error in a change of 13% (15% among films), against a bar of 10% and 69% for predicting no change", "least_change_taken_as_resolved": "17%"}}, "failed": {"refractive index": "an error in a change of 76%, against a bar of 3.5% and 18% for predicting no change"}}, "atoms_in_the_cell": {"C": 22, "H": 21, "N": 31, "Si": 38}, "density_g_per_cm3": 2.262, "youngs_modulus_gpa": 143.264, "mean_coordination": 3.615, "mean_bond_length_angstrom": 1.812, "formation_energy_ev_per_atom": -0.393, "pressure_gpa": -3.865, "bulk_modulus_gpa": 77.067, "shear_modulus_gpa": 60.186, "hse06_gap_between_levels_at_gamma_ev": 0.5, "failures": ["It gave no response to a field. Its gap in r²SCAN is under 0.25 eV, which is too narrow for a finite field."], "structure_from_the_learned_potential": {"cubic_cell_side_angstrom": 10.947, "positions_angstrom": {"C": [[2.037, 8.993, 3.764], [9.645, 1.273, 2.744], [3.054, 9.386, 0.967], [5.644, 7.643, 3.535], [3.576, 7.807, 6.036], [10.426, 0.942, 9.47], [1.603, 3.377, 9.258], [4.507, 3.558, 2.482], [8.199, 5.857, 4.196], [1.882, 5.125, 1.2], [9.593, 9.181, 3.636], [8.31, 8.513, 4.212], [8.042, 3.483, 1.374], [9.323, 8.849, 9.787], [6.8, 8.043, 7.666], [3.74, 6.486, 7.004], [4.138, 2.066, 1.961], [6.516, 7.083, 6.437], [10.014, 0.889, 8.119], [2.599, 0.776, 10.139], [6.558, 10.796, 2.585], [2.49, 4.134, 8.72]], "H": [[7.76, 7.153, 1.734], [8.664, 8.37, 10.518], [2.04, 2.51, 3.363], [9.532, 9.238, 2.541], [8.716, 3.823, 0.571], [4.075, 6.87, 7.984], [9.817, 5.062, 2.208], [2.285, 4.919, 0.214], [0.688, 4.024, 6.681], [3.094, 1.886, 2.205], [3.99, 9.236, 0.437], [1.526, 6.155, 1.243], [10.187, 8.194, 9.669], [9.261, 5.795, 3.952], [7.376, 4.336, 1.579], [6.528, 7.588, 8.627], [6.21, 8.869, 0.344], [4.898, 7.73, 2.747], [1.273, 7.457, 8.751], [5.327, 3.993, 1.912], [1.357, 9.226, 9.773]], "N": [[7.484, 10.467, 8.048], [4.349, 10.089, 7.846], [7.152, 1.897, 6.757], [8.253, 10.662, 0.557], [5.801, 4.574, 5.162], [8.087, 0.221, 4.904], [0.738, 2.333, 0.92], [0.66, 7.473, 5.271], [7.957, 2.994, 4.291], [3.097, 0.124, 5.436], [5.652, 0.511, 10.78], [3.441, 3.145, 5.205], [5.88, 9.69, 5.579], [7.312, 2.276, 1.004], [10.283, 4.285, 2.67], [8.002, 4.42, 6.826], [0.237, 10.512, 0.733], [1.312, 4.71, 6.258], [10.13, 9.167, 7.17], [2.705, 5.733, 4.048], [4.866, 2.785, 10.126], [5.403, 1.663, 4.656], [1.02, 6.883, 7.953], [1.766, 3.497, 3.32], [3.829, 1.795, 7.601], [5.478, 4.196, 7.836], [7.505, 2.375, 9.095], [1.795, 10.403, 7.57], [0.133, 0.136, 5.32], [9.383, 6.686, 6.757], [1.644, 0.477, 2.932]], "Si": [[8.187, 7.11, 5.557], [8.121, 1.097, 7.99], [5.341, 8.032, 5.248], [9.651, 0.092, 4.238], [0.331, 0.883, 1.853], [2.995, 10.087, 2.557], [1.654, 10.807, 4.526], [9.186, 5.275, 7.757], [3.022, 4.753, 2.601], [3.887, 1.61, 5.874], [7.996, 0.867, 1.803], [4.915, 3.391, 4.321], [6.034, 9.745, 7.35], [4.914, 0.632, 3.03], [7.208, 1.65, 5.109], [2.125, 5.626, 7.508], [6.984, 3.319, 7.706], [0.1, 10.677, 7.075], [2.387, 7.381, 4.716], [7.349, 7.21, 3.168], [6.478, 2.045, 10.428], [1.802, 10.086, 10.884], [6.532, 10.248, 0.728], [4.239, 3.234, 8.582], [10.828, 7.588, 6.833], [2.176, 4.269, 4.886], [7.046, 9.869, 4.268], [9.038, 3.073, 2.91], [7.539, 4.472, 5.094], [3.15, 0.356, 8.407], [3.164, 9.654, 6.646], [9.747, 10.506, 10.622], [4.16, 1.451, 0.105], [0.305, 8.517, 3.993], [8.523, 9.034, 8.101], [1.027, 1.876, 10.163], [0.753, 3.787, 1.857], [5.399, 5.524, 6.63]]}}, "structure_relaxed_by_dft": {"cubic_cell_side_angstrom": 10.947, "positions_angstrom": {"C": [[2.062, 9.042, 3.793], [9.652, 1.292, 2.722], [3.037, 9.319, 0.937], [5.681, 7.716, 3.528], [3.583, 7.792, 6.031], [10.454, 1.016, 9.436], [1.513, 3.479, 9.28], [4.5, 3.559, 2.466], [8.208, 5.837, 4.196], [1.863, 5.171, 1.182], [9.589, 9.16, 3.559], [8.312, 8.499, 4.174], [8.032, 3.501, 1.359], [9.328, 8.881, 9.821], [6.802, 8.02, 7.673], [3.725, 6.488, 6.982], [4.133, 2.068, 1.973], [6.526, 7.06, 6.452], [10.014, 0.871, 8.084], [2.618, 0.73, 10.152], [6.551, 10.782, 2.58], [2.506, 4.174, 8.711]], "H": [[7.754, 7.118, 1.711], [8.69, 8.425, 10.586], [2.039, 2.529, 3.35], [9.613, 9.054, 2.468], [8.71, 3.808, 0.545], [4.06, 6.851, 7.982], [9.82, 5.1, 2.221], [2.243, 4.98, 0.179], [0.72, 3.993, 6.686], [3.092, 1.876, 2.234], [3.98, 9.253, 0.39], [1.477, 6.193, 1.248], [10.209, 8.244, 9.709], [9.281, 5.805, 3.981], [7.377, 4.364, 1.566], [6.568, 7.548, 8.641], [6.229, 8.834, 0.335], [4.914, 7.759, 2.752], [1.123, 7.314, 8.893], [5.328, 3.99, 1.894], [1.305, 9.231, 9.743]], "N": [[7.458, 10.447, 8.09], [4.354, 10.078, 7.858], [7.164, 1.872, 6.745], [8.245, 10.682, 0.55], [5.813, 4.577, 5.152], [8.065, 0.189, 4.867], [0.774, 2.345, 0.906], [0.682, 7.578, 5.35], [7.971, 2.975, 4.289], [3.131, 0.162, 5.447], [5.656, 0.498, 10.798], [3.441, 3.164, 5.205], [5.88, 9.676, 5.601], [7.288, 2.295, 1.012], [10.276, 4.294, 2.645], [8.013, 4.381, 6.823], [0.229, 10.539, 0.706], [1.272, 4.726, 6.237], [10.113, 9.134, 7.21], [2.687, 5.765, 4.039], [4.857, 2.764, 10.134], [5.412, 1.672, 4.639], [0.978, 6.852, 8.001], [1.76, 3.515, 3.312], [3.841, 1.794, 7.621], [5.484, 4.183, 7.834], [7.477, 2.345, 9.089], [1.823, 10.383, 7.55], [0.152, 10.738, 5.215], [9.389, 6.65, 6.737], [1.654, 0.52, 2.912]], "Si": [[8.193, 7.101, 5.55], [8.107, 1.068, 7.988], [5.336, 8.019, 5.264], [9.591, 0.041, 4.136], [0.347, 0.909, 1.822], [3.002, 10.057, 2.514], [1.763, 10.817, 4.476], [9.111, 5.3, 7.805], [3.003, 4.783, 2.587], [3.895, 1.646, 5.904], [7.98, 0.881, 1.8], [4.914, 3.402, 4.306], [6.028, 9.729, 7.374], [4.916, 0.639, 3.023], [7.213, 1.627, 5.096], [2.109, 5.611, 7.543], [6.974, 3.293, 7.7], [0.119, 10.614, 7.09], [2.361, 7.428, 4.709], [7.373, 7.185, 3.156], [6.458, 2.038, 10.437], [1.784, 10.081, 10.858], [6.541, 10.226, 0.72], [4.192, 3.274, 8.611], [10.82, 7.563, 6.88], [2.17, 4.304, 4.881], [6.994, 9.813, 4.232], [9.038, 3.088, 2.898], [7.554, 4.451, 5.094], [3.167, 0.35, 8.424], [3.187, 9.641, 6.637], [9.735, 10.573, 10.607], [4.154, 1.429, 0.107], [0.291, 8.844, 4.285], [8.527, 9.034, 8.136], [1.098, 1.944, 10.114], [0.748, 3.807, 1.819], [5.395, 5.508, 6.635]]}}, "run_times": ["melt and quenches on learned NEPs in LAMMPS, and an anneal on PET-MAD-S 1.6, 6 runs (112 to 116 atoms): 5,391 to 7,233 s each on 4 vCPUs (AMD EPYC).", "r²SCAN+rVV10 relaxation in VASP, 6 runs (112 to 116 atoms): 354 to 1,349 s each on 16 vCPUs (AMD EPYC, Intel Xeon).", "r²SCAN response to a field in VASP, 3 runs (114 to 116 atoms): 943 to 1,948 s each on 16 vCPUs (AMD EPYC, Intel Xeon).", "r²SCAN response to a field in VASP (again, by damped steps, as the Born charges had missed their sum rule), 3 runs (114 to 116 atoms): 2,232 to 2,338 s each on 16 vCPUs (AMD EPYC, Intel Xeon).", "r²SCAN+rVV10 force constants in VASP, 3 runs (114 to 116 atoms): 457 to 836 s each on 16 vCPUs (AMD EPYC, Intel Xeon).", "r²SCAN+rVV10 elastic constants in VASP, 6 runs (112 to 116 atoms): 798 to 1,083 s each on 16 vCPUs (AMD EPYC, Intel Xeon).", "HSE06 levels in VASP, 4 runs (112 to 116 atoms): 91 to 680 s each on 16 vCPUs (AMD EPYC, Intel Xeon).", "r²SCAN optical spectrum in VASP, 4 runs (112 to 116 atoms): 309 to 811 s each on 16 vCPUs (AMD EPYC).", "r²SCAN response to a field in VASP, with no result: 99 s on 16 vCPUs (AMD EPYC)."]}